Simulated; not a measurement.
{"formula": "CaY8", "space_group": "I4/mmm", "property": "magnetic moments under pressure", "method": {"name": "r²SCAN, from cells of slightly less and more volume with the shape and atoms relaxed, at 0 K", "program": "dft", "known_error": "In our tests of r²SCAN on three strongly magnetic metals, the net moment's fall with pressure was within 12% of the measured one in two of them, but three times too small in YFe₂, and in 29 crystals whose d ln m/d ln V was 1 or more, another meta-GGA found no magnetic order in half, and typically differed by a factor of two in the rest."}, "notes": ["The remaining notes are on the crystal's structure and ground state.", "r²SCAN can give a metal moments that are too large, or that the real one lacks, and can choose the wrong order."], "caution": "Some of these results are doubtful; see the notes after them.", "structure": {"cell": {"a": 10.976, "c": 5.179}, "sites": [["Ca", "2a", 0, 0, 0], ["Y", "8h", 0.3262, 0.3262, 0], ["Y", "8i", 0.3386, 0, 0]], "relaxed_in": "r²SCAN", "starting_structure": "a guess, made by putting other elements into a known structure and scaling its cell"}, "values": {"log_moment_slope_with_log_volume": 1.04, "hydrostatic_bulk_modulus_GPa": 35.4}, "ground_state": {"method": "r²SCAN", "program": "dft", "energy_above_hull_meV_per_atom": 91, "magnetic_order": "antiferromagnetic", "kind_of_order_is_decided_in_this_method": false}, "notes_on_the_results": {"notes": ["With 2% less and more volume (steps of 0.02 in ln V), and the shape and atoms relaxed, in the same magnetic order, the pressure changes by +0.73 and −0.69 GPa, which is a bulk modulus of 35.4 GPa. Each 1% of volume changes a by 0.31% and c by 0.37%.", "The integral of the spin density's size, which is 0.67 μB per atom, changes by −2.30% when squeezed and by +1.84% when stretched, so d ln m/d ln V is 1.04.", "Its elastic constants didn't settle whether the structure is mechanically stable, and these results are for it with its symmetry kept.", "The remaining notes are on the crystal's structure and ground state.", "The magnetic order is undecided, since the runs disagree on how the lowest states rank.", "In its magnetic order, a distortion strains the crystal by up to 2.5%, which is averaged out in the structure that is given."]}, "run_times": {"this_property": ["r²SCAN relaxation in a fixed cell, 8 runs (18 atoms, 180 k-points, spin-polarised): from 70 s (1 step) to 4.9 min (3 steps) on 16 vCPUs (Intel Xeon), summing to 25 min."]}}